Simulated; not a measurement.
{"step": "CHCHO* + O* → CHCO* + OH*", "face": "W(110)", "about": "Part of a network of reactions for the thermal atomic layer deposition of W on itself. The slab was cut from the crystal at rev-vdW-DF2's lattice (a = 3.172 Å), and is 6.7 Å thick, with its lowest 50% of atoms held. In rev-vdW-DF2's tests of this slab with Cl, CO and an adatom, a finer k-mesh than the energies' moved an energy of adsorption by up to 0.04 eV (2.1%), a wider cell (where the site was the same) by 0.010 eV (0.5%), and more held layers by 0.02 eV (0.8%), where the percentages are of those energies' mean size.", "method": "Plane-wave PAW DFT in our DFT code. rev-vdW-DF2 made the structures and vibrations, from starts that learned potentials proposed, and r²SCAN+rVV10, optB88-vdW and RPBE are single points on those structures. optB88-vdW is close kin to rev-vdW-DF2, so their agreement shows little, and RPBE has no dispersion, so it binds large fragments too weakly. A star marks what is adsorbed. Each fragment is alone in its cell on a clean face, where a film that grows is crowded and rough. Energies are electronic, with no zero-point energy unless they say so. The slab is W64, with its lowest 32 atoms held, in a cell of 1.14 nm² by 22.5 Å, with a dipole correction. Its k-mesh is 3×3 for structures and 3×3 for energies, which are extrapolated from a Gaussian smearing of 0.2 eV. Each energy had a search for lower electronic states. rev-vdW-DF2's also tested for a magnet, and the other methods have spin only where it found one. Wavenumbers are with the slab held still, so by the reduced mass the stretch of a bond to one of its atoms is too low, by up to about half where that atom is much the lighter. Reactants and products are each at their lowest found, and apart, from runs that aren't among those timed here. Atoms count as bonded within 1.22 times the sum of their covalent radii plus 0.1 Å, and hollows of different stacking aren't told apart.", "search": "The learned potential PET-MAD began 18 scans and 40 guesses with the bonds half made, and refined the lowest, which it also tried at 24 other places. Another learned potential climbed from 32 copies of the lowest tops. DFT tried 2 of the lowest paths, and a lower one may exist. Moves between sites and conformers are taken to be faster than the step. One calculator jumped between all these structures, which is the likely cause of any warning on its trajectory's energy.", "known_errors": ["Against 15 barriers of small molecules on Ru, Rh, Ir and NiAl, derived from measurements (three are those of functionals that match molecular beams, one of them RPBE), the mean absolute error was 0.41 eV (46% of the mean size) in rev-vdW-DF2, 0.50 (55%) in r²SCAN+rVV10, 0.35 (39%) in optB88-vdW and 0.16 (18%) in RPBE. On average rev-vdW-DF2 put the 7 from the gas 0.56 eV (77%) too low, the 5 splittings on the surface 0.29 eV (31%) too low and the 3 recombinations 0.28 eV (22%) too high. In rev-vdW-DF2, 29 differences between them of over 0.2 eV (0.87 on average) were 58% off, and 86% had the right sign. So rev-vdW-DF2 missed our pass mark (0.2 eV and 25%, with differences under 50% off and 85% right in sign). RPBE met it. Trends between faces are barely tested. No measured case had a halogen, a precursor or a large ligand, or was on Mo or a silicide.", "A random 162 steps were searched again on PET-MAD alone, about three times as hard and from another seed. In rev-vdW-DF2 its top was over 0.1 eV lower (about 14% of a typical barrier) in 24, and that much higher in 11. Only 10 of the lower ones were converged saddles that lead to the products, and those were at most 0.5 eV lower.", "As a test of the program alone, VASP made r²SCAN+rVV10 single points on the same structures for 1099 steps of smaller fragments without spin. Its barriers differed from our DFT code's by a mean 0.004 eV (0.6% of their mean size), and by at most 0.03."], "outcome": "The top is a saddle that was converged on DFT's forces, with a negative curvature along its mode. DFT relaxations from its two sides gave the structures before and after it. Those could stop at 0.05 eV/Å, so either may be a shelf and no true minimum.", "top_above_the_reactants_eV": {"rev-vdW-DF2": 2.08, "r²SCAN+rVV10": 2.23, "optB88-vdW": 2.15, "RPBE": 2.14, "range": "0.15 eV, 7% of their mean size (0.15 eV without RPBE)"}, "reaction_energy_eV": {"rev-vdW-DF2": 0.71, "r²SCAN+rVV10": 0.75, "optB88-vdW": 0.73, "RPBE": 0.6, "range": "0.15 eV, 22% of their mean size (0.04 eV without RPBE)", "signs": "agree"}, "rates": {"about": "By transition-state theory, at kT/h over the highest in free energy of the top and the two sides, with no tunnelling, diffusion or count of equivalent paths. Where two fragments meet, a constant is per site, and is to be multiplied by both coverages. The adsorbate's atoms vibrate harmonically on a rigid slab, with imaginary modes and those under 50 cm⁻¹ raised to that, which understates the entropy of what is loosely bound.", "°C": [200, 300, 400], "forward": {"rev-vdW-DF2_zero_point_change_to_the_top_eV": -0.15, "rev-vdW-DF2_prefactor_over_the_top_at_300_°C_per_s": "6.5e+12", "log10_rate_constant_per_s": {"rev-vdW-DF2": [-7.8, -4.1, -1.6], "r²SCAN+rVV10": [-9.4, -5.5, -2.7], "optB88-vdW": [-8.5, -4.7, -2.1], "RPBE": [-8.4, -4.7, -2.0], "range": [1.6, 1.4, 1.1], "range_without_RPBE": [1.6, 1.4, 1.1]}}, "backward": {"rev-vdW-DF2_zero_point_change_to_the_top_eV": -0.15, "rev-vdW-DF2_prefactor_over_the_top_at_300_°C_per_s": "2.8e+12", "log10_rate_constant_per_s": {"rev-vdW-DF2": [-0.6, 1.7, 3.3], "r²SCAN+rVV10": [-1.8, 0.7, 2.4], "optB88-vdW": [-1.1, 1.3, 2.9], "RPBE": [-2.4, 0.2, 2.0], "range": [1.8, 1.5, 1.3], "range_without_RPBE": [1.2, 1.0, 0.9]}}}, "in_rev-vdW-DF2": {"apart": {"CHCHO*": "C to 3 W; C to 2 W; O to 2 W", "O*": "O to 3 W", "CHCO*": "C to 3 W (×2); O to 1 W", "OH*": "O to 3 W"}, "along_the_path": {"before": {"eV_against_the_top_on_the_structures_mesh": -1.09, "parting_C3–H4_Å": 1.1, "forming_H4–O6_Å": 2.43, "bonded": "C to 3 W; C to 2 W; O to 2 W; O to 3 W"}, "top": {"eV_against_the_top_on_the_structures_mesh": 0.0, "parting_C3–H4_Å": 1.5, "forming_H4–O6_Å": 1.24, "bonded": "C to 3 W; C to 2 W; H to 1 W; O to 2 W; O to 3 W"}, "after": {"eV_against_the_top_on_the_structures_mesh": -0.56, "parting_C3–H4_Å": 2.55, "forming_H4–O6_Å": 0.98, "bonded": "C to 3 W; C to 2 W; O to 2 W (×2)"}}, "at_the_top": {"bonds_to_the_slab_Å": {"C1–W(s)": [2.25, 2.25, 2.28], "C3–W(s)": [2.13, 2.16], "H4–W(s)": [2.11], "O5–W(s)": [2.12, 2.42], "O6–W(s)": [2.05, 2.08, 2.51]}, "own_bonds_Å": {"C1–H2": 1.11, "C1–C3": 1.51, "C3–O5": 1.42, "H4–O6": 1.24}, "bader_charge_e": -2.45, "bader_charges_e": {"C1": -0.71, "H2": 0.06, "C3": -0.11, "H4": 0.41, "O5": -0.99, "O6": -1.1}, "work_function_eV": {"clean": 5.02, "with_it": 4.97}, "d_band_centre_of_the_bonded_atoms_when_clean_eV": 0.0, "largest_move_of_a_slab_atom_Å": 0.15, "wavenumbers_cm-1": "1410i 192 224 311 359 371 423 469 517 561 581 708 869 915 1026 1072 1347 2906", "structure_Å": "C1 0.00 0.00 1.51; H2 -0.42 0.41 2.44; C3 1.45 -0.39 1.55; H4 1.26 -1.84 1.86; O5 2.35 0.67 1.83; O6 0.51 -2.73 1.44; W(s) -0.65 -1.64 0.10; W(s) -1.45 0.97 0.04; W(s) 1.29 1.11 0.05; W(s) 2.29 -1.67 0.02; W(s) 4.02 0.93 0.10; W(s) 0.38 -4.24 0.06"}}, "run_times": ["a search for a fragment's poses with the learned potential PET-MAD (69 atoms): 256 s on 16 vCPUs (Intel Xeon).", "a search for a step's saddles with the learned potential PET-MAD (70 atoms): 690 s on 16 vCPUs (AMD EPYC).", "rev-vdW-DF2 search for a saddle and its ends in our DFT code, with the learned potential PET-MAD choosing the steps (70 atoms): 746 s on 16 vCPUs (AMD EPYC).", "rev-vdW-DF2 relaxation of a slab in our DFT code (64 atoms): 78 s on 16 vCPUs (Intel Xeon).", "rev-vdW-DF2 single point on a slab in our DFT code, with a search for lower electronic states, 3 runs (64 to 70 atoms): 35 to 378 s each on 16 vCPUs (AMD EPYC, Intel Xeon).", "r²SCAN+rVV10 single point on a slab in our DFT code, with a search for lower electronic states, 2 runs (64 to 70 atoms): 196 to 240 s each on 16 vCPUs (Intel Xeon).", "optB88-vdW single point on a slab in our DFT code, with a search for lower electronic states, 2 runs (64 to 70 atoms): 51 to 75 s each on 16 vCPUs (AMD EPYC).", "RPBE single point on a slab in our DFT code, with a search for lower electronic states, 2 runs (64 to 70 atoms): 36 to 44 s each on 16 vCPUs (AMD EPYC).", "searches for saddles and their ends with a learned potential, and not DFT (70 atoms): 9 s on one shared H100.", "rev-vdW-DF2 force constants of an adsorbate by finite differences in our DFT code (70 atoms): 1,585 s on 16 vCPUs (Intel Xeon)."]}